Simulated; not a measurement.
{"material": "amorphous Bi₅₈Pb₂₁Te₂₁ oxide", "family": "optical oxide films and glasses", "design": {"base": "Bi", "second": "Te", "second_percent": 21, "third": "Pb", "third_percent": 21, "fourth": null, "fourth_percent": 0}, "nominal_atomic_percent": {"Bi": 23.2, "O": 60.0, "Pb": 8.4, "Te": 8.4}, "method": "One cell of this glass, which learned potentials quenched from the melt and DFT then relaxed. One cell's values scatter about the glass's. Springs kept the hot anions from pairing. So fast a quench leaves more disorder than a real glass has, and the composition may really crystallise or unmix. VASP then calculated the cells in r²SCAN+rVV10 at one k-point, without spin. A cell counts as relaxed if no force is over 0.15 eV/Å. A learned potential proposes how the ions follow a strain or a field, and directions in which it slides are pinned. That can leave one cell's modulus a fifth too high. The moduli are Voigt's averages, an upper bound. Neighbours are counted within 1.32 times the cation's usual distance to its three nearest anions, and their means are over the cations. The mean bond length averages each kind of bond's median. The formation energy is from the elements' crystals and molecules, whose runs had their own cutoff and k-meshes, with no correction. The electrons' responses are plain r²SCAN's. The spectrum is of independent electrons on a finer mesh, with the empty bands raised by HSE06's shift. Tauc's line is fitted where α is 30,000 to 200,000 per cm, and no gap is given where it ends well below the cells' lowest transitions. The index is at 633 nm, from ε∞ in a finite field, with that spectrum's dispersion.", "check_against_measurements": {"summary": "Against measurements on dense films and bulk glasses of oxides and oxynitrides, this method's mean error, and its root-mean-square error in a change, were: density 1% low and 5% (45 cases); Young's modulus 18% low and 21% (29 cases); index 1% high and 3% (34 cases); dielectric constant κ 3% low and 37% (76 cases); Tauc gap 13% low and 23% (31 cases, and 1 with no value). Over amorphous materials of all sorts, they were 1% high and 2% for 50 bond lengths, and 1% high and 13% for 53 coordination numbers. No formation energy or thermal conductivity was compared.", "properties": {"density": {"bar": "met", "least_change_taken_as_resolved": "12%"}, "Young's modulus": {"bar": "missed, with an error in a change of 21% (23% among films), against a bar of 11% and 64% for predicting no change", "least_change_taken_as_resolved": "26%"}, "refractive index": {"bar": "missed, with an error in a change of 4.1% among films, against a bar of 3.5% and 19% for predicting no change", "least_change_taken_as_resolved": "7%"}, "dielectric constant κ": {"bar": "missed, with an error in a change of 37% (45% among films), against a bar of 15% and 90% for predicting no change", "least_change_taken_as_resolved": "57%"}, "Tauc gap": {"bar": "missed, with an error in a change of 23%, against a bar of 9% and 39% for predicting no change", "least_change_taken_as_resolved": "26%"}, "mean bond length": {"bar": "missed, with an error in a change of 2.7% among films, against a bar of 2% and 22% for predicting no change", "least_change_taken_as_resolved": "4%"}, "mean coordination number": {"bar": "missed, with an error in a change of 13% (15% among films), against a bar of 10% and 69% for predicting no change", "least_change_taken_as_resolved": "17%"}}}, "atoms_in_the_cell": {"Bi": 22, "O": 59, "Pb": 8, "Te": 9}, "density_g_per_cm3": 7.774, "youngs_modulus_gpa": 35.487, "mean_coordination": 4.872, "mean_bond_length_angstrom": 2.279, "formation_energy_ev_per_atom": -1.224, "bulk_modulus_gpa": 29.33, "shear_modulus_gpa": 13.666, "failures": [], "structure_from_the_learned_potential": {"cubic_cell_side_angstrom": 12.286, "positions_angstrom": {"Bi": [[5.683, 3.611, 8.146], [9.334, 7.399, 9.089], [8.112, 4.699, 0.442], [5.153, 11.925, 5.935], [3.215, 1.671, 3.28], [4.546, 5.505, 1.764], [9.093, 1.122, 0.716], [5.683, 6.164, 10.734], [12.247, 5.647, 7.19], [8.544, 4.823, 6.566], [10.745, 5.164, 3.536], [9.71, 3.401, 9.901], [10.16, 11.989, 10.072], [4.461, 5.452, 5.47], [7.838, 1.29, 7.203], [7.72, 7.184, 3.314], [11.801, 9.207, 7.677], [5.918, 8.655, 8.598], [2.343, 2.319, 6.728], [8.621, 9.255, 0.237], [4.716, 9.252, 0.402], [10.856, 0.459, 4.004]], "O": [[8.381, 6.542, 1.482], [3.607, 1.058, 5.489], [7.208, 7.575, 10.083], [1.794, 2.674, 4.52], [4.25, 10.205, 8.24], [10.777, 8.901, 0.429], [4.443, 7.723, 9.998], [9.041, 11.337, 12.049], [2.485, 0.436, 8.052], [5.687, 0.125, 11.463], [10.041, 10.913, 4.399], [2.377, 6.202, 2.584], [3.813, 8.599, 5.192], [11.876, 3.95, 10.987], [3.746, 8.91, 2.362], [11.187, 4.682, 5.543], [1.562, 0.339, 2.819], [12.011, 0.595, 8.717], [7.898, 4.098, 8.579], [3.927, 3.733, 6.696], [3.837, 4.255, 3.81], [8.27, 9.241, 7.923], [1.222, 10.443, 8.88], [9.654, 1.715, 8.549], [5.238, 7.218, 0.424], [3.119, 5.33, 10.975], [9.109, 11.813, 6.938], [6.714, 1.103, 1.665], [11.279, 0.012, 1.872], [1.305, 8.22, 7.285], [8.898, 9.319, 2.36], [6.067, 10.201, 10.089], [5.176, 5.571, 8.598], [10.854, 7.251, 7.262], [4.808, 11.044, 3.902], [8.698, 5.479, 4.207], [10.132, 6.137, 10.801], [9.075, 3.415, 1.736], [10.251, 1.495, 11.182], [6.456, 9.713, 1.366], [8.965, 2.776, 5.988], [7.488, 2.278, 11.637], [2.391, 3.3, 1.986], [11.453, 7.108, 3.625], [6.696, 0.873, 5.303], [12.036, 11.436, 11.003], [6.286, 4.17, 1.332], [2.029, 5.67, 5.209], [1.141, 10.528, 1.03], [5.662, 6.356, 3.387], [5.808, 0.275, 8.407], [7.215, 10.185, 5.423], [0.427, 6.374, 9.599], [10.861, 4.191, 8.148], [9.039, 1.054, 3.313], [4.593, 2.986, 10.332], [2.222, 3.689, 8.908], [6.456, 4.446, 6.15], [10.813, 8.897, 9.584]], "Pb": [[11.147, 9.277, 2.651], [2.853, 6.402, 8.849], [7.554, 11.243, 3.12], [2.51, 10.197, 6.848], [11.122, 2.318, 6.935], [7.497, 2.768, 3.487], [0.239, 9.248, 11.445], [1.573, 7.685, 4.119]], "Te": [[1.787, 4.5, 3.452], [4.821, 11.603, 9.674], [8.895, 10.038, 6.246], [5.814, 1.779, 0.109], [11.969, 5.785, 11.225], [1.278, 12.242, 9.533], [4.961, 9.129, 3.799], [0.765, 0.047, 1.099], [2.795, 3.479, 10.671]]}}, "structure_relaxed_by_dft": {"cubic_cell_side_angstrom": 12.126, "positions_angstrom": {"Bi": [[5.677, 3.594, 8.086], [9.217, 7.213, 9.032], [7.957, 4.819, 0.313], [5.146, 11.69, 5.817], [3.269, 1.639, 3.207], [4.536, 5.351, 1.789], [8.997, 1.382, 0.843], [5.491, 6.056, 10.556], [12.12, 5.547, 7.084], [8.611, 4.774, 6.535], [10.631, 4.902, 3.38], [9.628, 3.335, 9.916], [9.922, 11.698, 10.147], [4.468, 5.367, 5.454], [7.734, 1.205, 7.259], [7.733, 7.002, 3.457], [11.584, 9.115, 7.621], [5.885, 8.489, 8.377], [2.32, 2.237, 6.633], [8.488, 8.993, 0.288], [4.626, 9.115, 0.279], [10.76, 0.616, 3.99]], "O": [[8.346, 6.505, 1.555], [3.506, 0.921, 5.343], [7.072, 7.443, 9.95], [1.78, 2.667, 4.405], [4.212, 10.071, 7.972], [10.672, 8.647, 0.541], [4.321, 7.717, 9.902], [8.946, 11.081, 12.042], [2.469, 0.38, 7.995], [5.549, 0.202, 11.187], [9.713, 10.998, 4.387], [2.411, 6.132, 2.582], [3.788, 8.57, 5.055], [11.919, 3.876, 10.774], [3.688, 8.822, 2.26], [11.02, 4.557, 5.471], [1.579, 0.326, 2.801], [11.846, 0.497, 8.584], [7.845, 4.236, 8.589], [3.979, 3.549, 6.583], [3.869, 4.165, 3.758], [8.153, 8.896, 7.679], [1.215, 10.237, 8.8], [9.505, 1.67, 8.546], [5.243, 7.112, 0.414], [2.874, 5.283, 10.779], [8.936, 11.521, 7.015], [6.554, 1.088, 1.561], [11.137, 0.138, 1.865], [1.23, 8.105, 7.066], [8.691, 9.112, 2.443], [6.066, 10.116, 9.803], [5.047, 5.591, 8.354], [10.676, 7.136, 7.187], [4.883, 10.921, 3.705], [8.553, 5.067, 4.082], [10.037, 5.961, 10.834], [9.379, 3.561, 1.137], [10.223, 1.429, 11.134], [6.362, 9.667, 1.266], [8.813, 2.696, 5.995], [7.351, 2.37, 11.391], [2.409, 3.304, 1.897], [11.184, 6.911, 3.519], [6.647, 0.922, 5.27], [11.894, 11.219, 10.92], [6.334, 4.055, 1.461], [1.973, 5.526, 5.144], [1.048, 10.341, 1.141], [5.616, 6.308, 3.406], [5.587, 0.351, 8.23], [7.061, 10.063, 5.328], [0.344, 6.382, 9.508], [10.671, 4.156, 8.073], [9.091, 1.556, 3.257], [4.404, 3.064, 10.074], [2.004, 3.637, 8.67], [6.45, 4.4, 6.026], [10.622, 8.8, 9.558]], "Pb": [[10.953, 9.108, 2.711], [2.727, 6.503, 8.692], [7.405, 11.186, 2.868], [2.404, 10.144, 6.673], [11.021, 2.201, 6.979], [7.232, 2.848, 3.864], [0.283, 9.047, 11.387], [1.561, 7.595, 4.122]], "Te": [[1.761, 4.43, 3.378], [4.702, 11.413, 9.48], [8.772, 9.891, 6.056], [5.714, 1.825, 0.042], [11.896, 5.688, 11.158], [1.234, 12.032, 9.463], [4.951, 8.998, 3.642], [0.768, 0.034, 1.105], [2.581, 3.443, 10.433]]}}, "run_times": ["melt and quench on the learned potential PET-MAD-S 1.6 (with VASP's single points, to correct its pressure), 6 runs (98 to 105 atoms): 7,610 to 16,845 s each on 4 vCPUs (AMD EPYC).", "r²SCAN+rVV10 relaxation in VASP, 6 runs (98 to 105 atoms): 617 to 7,024 s each on 16 vCPUs (AMD EPYC, Intel Xeon).", "r²SCAN response to a field in VASP, 3 runs (102 to 103 atoms): 2,374 to 7,371 s each on 16 vCPUs (AMD EPYC).", "r²SCAN+rVV10 force constants in VASP, 3 runs (102 to 103 atoms): 476 to 964 s each on 16 vCPUs (AMD EPYC).", "r²SCAN+rVV10 elastic constants in VASP, 6 runs (98 to 105 atoms): 1,061 to 1,623 s each on 16 vCPUs (AMD EPYC, Intel Xeon).", "HSE06 levels in VASP, 4 runs (102 to 105 atoms): 188 to 456 s each on 16 vCPUs (AMD EPYC).", "r²SCAN optical spectrum in VASP, 4 runs (102 to 105 atoms): 562 to 1,534 s each on 16 vCPUs (AMD EPYC, Intel Xeon).", "r²SCAN response to a field in VASP (again, by damped steps, as the Born charges had missed their sum rule), with no result: 7,190 s on 16 vCPUs (AMD EPYC).", "r²SCAN response to a field in VASP, with no result: 6,814 s on 16 vCPUs (AMD EPYC).", "r²SCAN response to a field in VASP (again, by damped steps, as the Born charges had missed their sum rule) (102 atoms): 4,709 s on 16 vCPUs (AMD EPYC)."]}